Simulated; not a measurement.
{"material": "amorphous SiO₂/largely crystalline HfO₂ with an oxide layer of 75% Li and 25% V", "family": "dipole layers between amorphous silica and largely crystalline hafnia", "design": {"dopant": "V", "codopant": "Li", "share": 75}, "added_cations_1e14_per_cm2": {"Li": 5.44, "V": 1.81}, "method": "Learned potentials made this structure. NEP89 quenched the two films, and PET-MAD relaxed them, and then, with every mass set to 25 u, melted the middle of the stack at 5000 K, held it at 3200 K for 4.5 ps, cooled it to 1400 K in 9 ps and then to 100 K, and relaxed it. r²SCAN at 500 eV (PAW, Γ point, dipole correction) then relaxed it for up to 12 steps, towards 0.12 eV/Å. Atoms tagged 0 stayed where the potentials put them, and those tagged 2 moved as one body. The undoped stacks' and crystalline oxides' values were calculated beforehand in the DFT code, with the same PAW files. A threshold shift is the vacuum step of a blank, which is the same stack with a layer of HfO₂, less this stack's.", "check_against_measurements": "This method missed its check: for six elements, differences between mean shifts were 0.32 V off, where 0.25 was allowed and predicting no change gives 0.44. That supports a large change's direction, and not its size. The other quantities are unchecked. No measured shift was compared for Li. No measured shift was compared for V.", "limits": "There is no silicon channel, gate metal or fixed charge, and the layer was put at the interface by hand. The potentials have no explicit long-range electrostatics. PET-MAD's energies favour large dipoles more than r²SCAN's do, so it probably exaggerates differences between layers. The slab's free faces can set its gap. The melt's height is fixed by an assumed volume for each oxide, which the added thickness mostly repeats.", "note": "This is one small glass. Its step scatters from glass to glass by 0.6 to 1.2 V, depending on the layer, so only the mean of many is a prediction. A state's shares are as the DFT code divides it among the atoms, and another division would give other shares.", "zero_of_the_shifts": "The blank only adds HfO₂ to HfO₂, which should shift nothing, yet its vacuum step lies 0.26 ± 0.05 V from that of the stack with no layer, for an unknown cause. So the zero of these shifts is unsure by about that much, and those from the blank were mostly more negative than the measured ones.", "threshold_shift_of_all_cells_V": {"mean": -0.813, "standard_error": 0.087, "cells": 126, "mean_from_the_stack_with_no_layer": -0.547}, "r2SCAN": {"vacuum_step_hafnia_less_silica_eV": -1.329, "slab_gap_eV": 2.763, "highest_filled_state_shares": {"O": 0.93, "Si": 0.03, "Hf": 0.01, "Li": 0.02, "V": 0.0}, "lowest_empty_state_shares": {"O": 0.3, "Si": 0.01, "Hf": 0.02, "Li": 0.01, "V": 0.67}, "threshold_shift_V": -0.674, "largest_force_left_eV_per_angstrom": 0.716, "dopants": {"Li": {"effective_coordination_number": 2.76, "oxygen_bond_angstrom": 1.927, "share_of_its_oxygens_on_Si": 0.71, "share_of_its_oxygens_on_Hf": 0.53}, "V": {"effective_coordination_number": 4.0, "oxygen_bond_angstrom": 1.738, "share_of_its_oxygens_on_Si": 0.56, "share_of_its_oxygens_on_Hf": 0.44}}, "Si_O_Si_bridges": 42, "oxygens_on_one_Si": 13, "O_O_bonds": 0}, "structure_from_the_learned_potentials": {"cell_angstrom": [10.5, 10.5, 29.0], "elements": "O O Si O Si Si Si O O O O Si O O O O O O O Si O Si O Si O Si Si O O Si O Si O O O O O Si O O Si O Si Si O O Si O O O O Si Si O O O Si O Si O O O O O O O O Si O Si Si O Hf O O Hf O Hf O O Hf O Hf O O O O O Hf Hf O O Hf O O O O Hf O O Hf O O O O O O O Hf Hf O O O O Hf O Hf O Hf Hf O O Hf Hf Hf O O Hf O O Hf O Hf O O O O Hf O Hf O O O O O O Li O Li Li V O O Li O Li V O Li O", "tags": "0111000110110110100101010110110110111100010001011111101100011000100111012211111112222121122112112121121111221221212222211222112122222111221121211111111111111111", "positions_angstrom": [[1.367, 3.552, 9.37], [0.645, 4.86, 11.312], [6.814, 4.98, 9.902], [3.961, 4.89, 12.283], [2.68, 0.043, 7.574], [1.785, 3.06, 7.873], [7.221, 2.867, 6.258], [4.969, 2.565, 11.565], [9.081, 9.73, 11.346], [1.906, 1.447, 7.806], [7.172, 0.95, 11.285], [5.008, 8.848, 12.101], [5.672, 4.278, 8.961], [8.694, 6.721, 16.372], [4.927, 7.249, 12.852], [3.459, 10.0, 8.92], [9.889, 1.964, 14.984], [0.466, 3.497, 6.948], [2.461, 7.602, 8.9], [0.627, 1.975, 16.044], [6.526, 1.433, 5.857], [1.093, 7.996, 13.784], [8.234, 2.994, 7.61], [7.534, 9.876, 10.909], [9.153, 5.465, 6.88], [5.301, 5.808, 12.29], [5.242, 2.063, 14.753], [6.089, 9.77, 7.091], [10.284, 2.359, 11.263], [5.694, 1.18, 12.0], [8.081, 5.749, 9.199], [10.42, 8.848, 11.143], [4.013, 2.855, 13.984], [5.876, 3.805, 6.471], [1.668, 3.104, 15.67], [10.052, 7.266, 11.097], [8.967, 5.484, 12.682], [0.999, 3.32, 10.94], [10.291, 7.312, 8.194], [7.688, 7.738, 7.669], [4.943, 3.433, 7.782], [7.932, 1.289, 16.485], [8.811, 6.591, 8.001], [9.366, 3.856, 6.728], [3.839, 0.305, 6.427], [3.827, 8.318, 11.035], [5.399, 0.698, 6.823], [2.317, 2.907, 11.849], [0.861, 6.468, 13.258], [6.435, 5.018, 13.154], [4.778, 10.458, 11.558], [10.356, 5.999, 12.057], [7.808, 4.351, 12.618], [5.242, 8.067, 8.881], [7.557, 3.956, 10.993], [6.393, 3.073, 15.302], [3.756, 8.474, 9.452], [8.5, 3.417, 5.339], [6.584, 8.789, 8.258], [5.949, 5.995, 10.808], [0.833, 9.003, 12.51], [1.533, 9.385, 7.278], [3.312, 3.668, 7.571], [7.314, 9.8, 9.307], [5.99, 1.216, 13.595], [0.505, 9.265, 9.671], [5.182, 1.82, 8.014], [10.26, 7.104, 16.178], [6.622, 8.775, 11.644], [3.775, 3.29, 12.419], [1.046, 8.33, 8.457], [10.488, 8.202, 14.981], [8.324, 9.769, 22.127], [4.826, 0.705, 23.654], [4.833, 6.88, 19.922], [1.32, 0.427, 18.394], [4.66, 1.322, 16.06], [4.794, 5.563, 18.429], [8.179, 9.51, 19.997], [4.822, 9.468, 19.807], [10.124, 3.159, 19.444], [10.071, 5.637, 21.845], [1.319, 4.518, 22.131], [3.074, 0.381, 21.842], [3.072, 5.628, 21.836], [8.557, 3.949, 16.377], [10.074, 0.386, 21.834], [8.284, 4.319, 19.955], [1.443, 5.743, 18.13], [6.573, 7.104, 23.227], [1.321, 0.703, 23.655], [3.093, 4.313, 17.982], [4.707, 0.066, 17.725], [1.319, 3.145, 23.605], [2.531, 8.124, 14.505], [8.255, 3.08, 13.482], [4.818, 3.147, 23.609], [8.156, 5.502, 17.982], [3.071, 3.103, 21.649], [6.612, 9.411, 17.814], [6.696, 2.981, 19.563], [8.32, 5.957, 23.661], [1.33, 9.541, 20.015], [1.381, 4.349, 19.945], [10.089, 4.847, 18.266], [1.22, 1.829, 19.875], [10.072, 8.36, 21.648], [6.572, 8.358, 21.644], [6.555, 8.144, 19.48], [10.073, 7.107, 23.233], [4.823, 5.955, 23.65], [8.463, 7.065, 19.32], [10.074, 3.11, 21.647], [0.12, 2.163, 17.65], [3.074, 7.102, 23.224], [3.073, 8.354, 21.64], [10.074, 1.853, 23.229], [6.574, 0.386, 21.837], [6.574, 1.851, 23.232], [2.913, 3.023, 19.579], [8.486, 1.876, 19.459], [8.324, 0.704, 23.655], [1.323, 9.768, 22.126], [3.073, 1.852, 23.233], [10.096, 8.319, 19.486], [4.795, 4.018, 19.972], [8.322, 8.399, 23.6], [3.07, 8.166, 19.522], [4.822, 8.396, 23.598], [8.325, 3.145, 23.603], [4.822, 4.514, 22.13], [6.574, 5.633, 21.839], [8.323, 4.52, 22.133], [6.093, 1.298, 18.702], [4.392, 9.18, 16.174], [0.278, 7.632, 17.64], [1.325, 8.397, 23.599], [4.824, 9.768, 22.126], [6.463, 4.266, 18.045], [8.055, 0.32, 18.25], [1.325, 5.956, 23.656], [0.846, 5.894, 16.091], [6.568, 3.106, 21.652], [1.362, 0.522, 16.297], [9.94, 10.013, 18.255], [2.855, 9.553, 18.026], [1.389, 4.683, 14.852], [1.32, 7.014, 19.741], [3.22, 2.644, 16.548], [8.558, 2.283, 10.577], [8.14, 2.682, 15.44], [6.395, 6.745, 17.924], [3.282, 1.511, 18.343], [6.882, 7.602, 16.291], [4.932, 9.369, 13.701], [9.814, 2.012, 13.061], [4.373, 8.161, 14.827], [3.234, 6.833, 17.933], [2.311, 9.409, 16.073], [5.319, 6.933, 15.365]]}, "structure_after_r2SCAN": {"cell_angstrom": [10.5, 10.5, 29.0], "elements": "O O Si O Si Si Si O O O O Si O O O O O O O Si O Si O Si O Si Si O O Si O Si O O O O O Si O O Si O Si Si O O Si O O O O Si Si O O O Si O Si O O O O O O O O Si O Si Si O Hf O O Hf O Hf O O Hf O Hf O O O O O Hf Hf O O Hf O O O O Hf O O Hf O O O O O O O Hf Hf O O O O Hf O Hf O Hf Hf O O Hf Hf Hf O O Hf O O Hf O Hf O O O O Hf O Hf O O O O O O Li O Li Li V O O Li O Li V O Li O", "tags": "0111000110110110100101010110110110111100010001011111101100011000100111012211111112222121122112112121121111221221212222211222112122222111221121211111111111111111", "positions_angstrom": [[1.367, 3.552, 9.37], [0.64, 5.117, 11.251], [6.778, 5.044, 9.867], [3.906, 5.022, 11.98], [2.68, 0.043, 7.574], [1.785, 3.06, 7.873], [7.221, 2.867, 6.258], [4.781, 2.583, 11.523], [8.997, 9.937, 11.281], [1.906, 1.447, 7.806], [6.952, 1.008, 11.311], [4.94, 8.855, 12.214], [5.672, 4.278, 8.961], [8.314, 7.424, 16.256], [4.887, 7.286, 12.868], [3.459, 10.0, 8.92], [9.754, 2.793, 14.988], [0.466, 3.497, 6.948], [2.461, 7.602, 8.9], [0.484, 2.842, 16.03], [6.526, 1.433, 5.857], [0.852, 8.366, 13.753], [8.234, 2.994, 7.61], [7.42, 9.973, 10.918], [9.153, 5.465, 6.88], [5.235, 5.93, 12.15], [5.069, 2.474, 14.722], [6.089, 9.77, 7.091], [10.124, 2.661, 11.296], [5.506, 1.25, 12.096], [8.081, 5.749, 9.199], [10.304, 9.007, 11.101], [3.869, 3.209, 13.894], [5.876, 3.805, 6.471], [1.574, 3.888, 15.574], [9.855, 7.445, 11.15], [8.956, 5.527, 12.677], [0.895, 3.529, 10.926], [10.291, 7.312, 8.194], [7.688, 7.738, 7.669], [4.943, 3.433, 7.782], [7.792, 1.872, 16.416], [8.811, 6.591, 8.001], [9.366, 3.856, 6.728], [3.839, 0.305, 6.427], [3.829, 8.356, 11.037], [5.399, 0.698, 6.823], [2.164, 3.071, 11.853], [0.738, 6.781, 13.283], [6.354, 5.177, 13.048], [4.591, 10.476, 11.832], [10.29, 6.182, 12.06], [7.714, 4.48, 12.553], [5.242, 8.067, 8.881], [7.474, 4.029, 10.968], [6.178, 3.533, 15.214], [3.756, 8.474, 9.452], [8.5, 3.417, 5.339], [6.584, 8.789, 8.258], [5.946, 6.136, 10.7], [0.754, 9.262, 12.404], [1.533, 9.385, 7.278], [3.312, 3.668, 7.571], [7.314, 9.8, 9.307], [5.764, 1.429, 13.692], [0.505, 9.265, 9.671], [5.182, 1.82, 8.014], [9.88, 7.798, 16.103], [6.548, 8.885, 11.713], [3.648, 3.465, 12.305], [1.046, 8.33, 8.457], [10.11, 8.708, 14.753], [7.948, 10.659, 22.07], [4.45, 1.594, 23.597], [4.464, 7.764, 19.697], [1.011, 1.316, 18.399], [4.395, 1.886, 16.06], [4.413, 6.519, 18.084], [7.835, 10.367, 19.965], [4.448, 10.352, 19.804], [9.783, 4.018, 19.4], [9.695, 6.527, 21.788], [0.943, 5.408, 22.074], [2.698, 1.271, 21.785], [2.696, 6.518, 21.779], [8.212, 4.6, 16.344], [9.698, 1.276, 21.777], [7.872, 5.21, 19.895], [1.065, 6.578, 18.107], [6.198, 7.994, 23.17], [0.946, 1.593, 23.598], [2.715, 5.193, 17.892], [4.392, 0.858, 17.818], [0.943, 4.035, 23.548], [2.197, 8.685, 14.608], [8.0, 3.187, 13.428], [4.442, 4.036, 23.552], [7.781, 6.308, 17.931], [2.695, 3.992, 21.592], [6.263, 10.267, 17.839], [6.29, 3.896, 19.493], [7.945, 6.846, 23.604], [0.981, 10.418, 19.979], [1.03, 5.252, 19.892], [9.702, 5.698, 18.244], [0.886, 2.725, 19.872], [9.696, 9.249, 21.591], [6.196, 9.248, 21.587], [6.225, 8.963, 19.43], [9.697, 7.997, 23.176], [4.447, 6.845, 23.593], [8.116, 7.926, 19.27], [9.698, 4.0, 21.59], [-0.043, 3.106, 17.609], [2.698, 7.991, 23.166], [2.697, 9.244, 21.583], [9.698, 2.743, 23.172], [6.198, 1.275, 21.78], [6.198, 2.741, 23.175], [2.586, 3.942, 19.51], [8.139, 2.799, 19.358], [7.948, 1.593, 23.598], [0.947, 10.658, 22.069], [2.697, 2.741, 23.176], [9.741, 9.182, 19.416], [4.433, 4.926, 19.886], [7.946, 9.288, 23.543], [2.688, 9.015, 19.482], [4.446, 9.286, 23.541], [7.949, 4.035, 23.545], [4.446, 5.403, 22.073], [6.198, 6.522, 21.782], [7.947, 5.41, 22.075], [5.774, 2.165, 18.677], [4.13, 9.722, 16.329], [-0.158, 8.467, 17.52], [0.949, 9.287, 23.542], [4.448, 10.657, 22.069], [6.077, 5.118, 17.922], [7.718, 1.165, 18.284], [0.949, 6.846, 23.599], [0.481, 6.606, 16.081], [6.192, 3.996, 21.594], [1.112, 1.351, 16.303], [9.628, 10.909, 18.252], [2.508, 10.411, 18.0], [1.182, 5.47, 14.828], [0.909, 7.904, 19.687], [3.1, 3.447, 16.47], [8.431, 2.352, 10.647], [7.951, 3.271, 15.42], [6.132, 7.632, 17.83], [3.001, 2.38, 18.357], [6.606, 8.319, 16.133], [4.919, 9.29, 13.922], [9.711, 2.381, 13.133], [3.939, 8.566, 15.161], [2.748, 7.74, 17.864], [1.953, 10.235, 16.082], [4.457, 7.113, 15.898]]}, "run_times": ["melt and quench of 2 cells with the learned potential PET-MAD, 64 runs (160 atoms): 2,052 to 5,844 s each on 4 vCPUs (AMD EPYC, Intel Xeon).", "r²SCAN relaxation, 127 runs (160 atoms): 99 to 671 s each on 16 vCPUs (AMD EPYC, Intel Xeon).", "HSE06 single point, 4 runs (160 atoms): 463 to 882 s each on 16 vCPUs (AMD EPYC, Intel Xeon)."]}